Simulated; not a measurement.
{"formula": "Ru2Si", "space_group": "Pnma", "property": "surface energy and work function", "of": {"face": "(2 1 0)", "termination": "Ru, with Si at 0.16 Å, Ru at 0.30 Å and Ru at 0.67 Å beneath it as cut"}, "method": {"name": "r²SCAN on a slab", "program": "dft", "known_error": "In our r²SCAN tests, work functions were 0.2 eV too low on average and up to 0.7 (37 faces of 16 crystals), and five elements' mean surface energies within 21% of measurement; compounds' are untested."}, "notes": ["The surface stress is rough: in our test on one face of a metal, it went from 0.8 to 1.9 N/m with the mesh and the thickness.", "The cut breaks 28.2 Ru–Si (2.44 to 2.87 Å) and 25.4 Ru–Ru (2.69 to 2.83 Å) bonds per nm², for the two new faces together.", "The slab is bare and stoichiometric. A learned potential (PET-OMat) chose its cut and starting positions, from which r²SCAN relaxed it. A reconstruction may have been missed, and no other thickness was tried."], "structure": {"cell": {"a": 5.263, "b": 4.004, "c": 7.394}, "sites": [["Ru", "4c", 0.0142, 0.25, 0.2124], ["Ru", "4c", 0.1671, 0.25, 0.5651], ["Si", "4c", 0.2003, 0.25, 0.9021]], "relaxed_in": "r²SCAN", "starting_structure": "a calculated one from the Materials Project", "slab": {"atoms": 60, "thickness_A": 11.0, "surface_cell": {"a": 7.39, "b": 9.58, "gamma": 90.0}}}, "values": {"surface_energy_J_per_m2": 2.26, "work_function_eV": 4.87, "tensile_surface_stress_averaged_over_directions_N_per_m": 3.5, "outer_atoms_move_out_from_slab_middle_A": {"Ru": -0.24}}, "ground_state": {"method": "r²SCAN", "program": "dft", "energy_above_hull_meV_per_atom": 39, "magnetic_order": "none"}, "run_times": {"this_property": ["The learned potential PET-OMat, first guess at the structure, which DFT may not use (12 atoms): 8 s on 4 vCPUs (Intel Xeon).", "The learned potential PET-OMat, screening and relaxations of candidate slabs, 3 runs (at most 112 atoms): from 37 s (1 face) to 2.1 min (14 faces) on 16 vCPUs, summing to 3.6 min.", "r²SCAN relaxation in a fixed cell, 4 runs (cell with vacuum): from 2.0 min (24 atoms, 63 k-points, 5 steps) to 9.7 min (60 atoms, 20 k-points, 10 steps) on 16 vCPUs, summing to 17 min.", "r²SCAN single point, 6 runs: from 26 s (24 atoms, 112 k-points, cell with vacuum) to 3.9 min (60 atoms, 48 k-points, cell with vacuum) on 16 vCPUs, summing to 6.5 min.", "r²SCAN single point (12 atoms, 1,386 k-points): 40 s on 4 vCPUs (AMD EPYC).", "Together these used 7.3 vCPU-hours.", "These runs were for 4 cuts of its faces together."]}}